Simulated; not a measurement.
{"formula": "RbLuNiO3", "space_group": "Cmcm", "property": "magnetic ground state among collinear orders", "method": {"name": "r²SCAN+U (U = 2.4 eV on Ni)", "program": "dft", "known_error": "On oxides and halides with a U in our tests, it told rightly whether a magnet has a net moment or is an antiferromagnet in 158 of 184, missed measured ordered moments by 0.3 μB on average, and gave an order to 10 of 11 that really have none. Its competing phases and elements may have used any of our builds. Put on one zero, their energies agreed within 0.13 meV per atom in nine of ten, but about one magnetic run in fifty ended in another state."}, "notes": ["The moments are spins alone, and a site's is that within a sphere whose radius is about 0.4 of its atom's shortest bond.", "A label such as O2 counts that element's sites, in the structure's order.", "In our tests on oxides of divalent Mn or Ni, the gap in r²SCAN with a U was mostly too narrow, by up to 1.8 eV."], "caution": "Some of these results are doubtful; see the notes after them.", "values": {"magnetic_order": "antiferromagnetic", "kind_of_order_is_decided_in_this_method": true, "net_moment_μB_per_formula_unit": 0.0, "site_moments_μB": {"Ni": [1.56, -1.56], "O2": [0.05, -0.05]}, "list_of_orders": [{"order": "the ground state's order (spins opposed in all of the Ni–Ni pairs at 3.41 Å, all at 4.78 Å and half at 6.69 Å)", "energy_meV_per_magnetic_atom": -14.8}, {"order": "spins opposed in all of the Ni–Ni pairs at 3.41 Å, half at 4.78 Å and half at 6.69 Å", "energy_meV_per_magnetic_atom": -14.4}, {"order": "spins opposed in all of the Ni–Ni pairs at 3.41 Å, none at 4.78 Å and half at 6.69 Å", "energy_meV_per_magnetic_atom": -14.0}, {"order": "spins opposed in none of the Ni–Ni pairs at 3.41 Å, none at 4.78 Å and all at 6.69 Å", "energy_meV_per_magnetic_atom": -0.1}, {"order": "parallel spins", "energy_meV_per_magnetic_atom": 0}]}, "structure": {"cell": {"a": 3.415, "b": 12.912, "c": 8.944}, "sites": [["Rb", "4c", 0, 0.2883, 0.25], ["Lu", "4a", 0, 0, 0], ["Ni", "4c", 0, 0.564, 0.25], ["O", "4c", 0, 0.9771, 0.25], ["O", "8f", 0, 0.393, 0.5453]], "relaxed_in": "r²SCAN+U (U = 2.4 eV on Ni)", "starting_structure": "a calculated one from the Open Quantum Materials Database"}, "ground_state": {"method": "r²SCAN+U", "program": "dft", "energy_above_hull_meV_per_atom": 134}, "notes_on_the_results": {"notes": ["By their coarse meshes of k-points, the list's energies can be several meV off.", "Spins are opposed in all of the Ni–Ni pairs at 3.42 Å and in all at 4.77 Å. The spins form alternating (112) layers, 2.7 Å apart.", "This is the lowest state found from ten collinear starts. The list's distances and energies, per Ni, are from rougher runs with fewer k-points, on the structure relaxed from parallel spins. With the two compared states relaxed and with the full k-points, this state lies 16.1 meV per Ni below parallel spins. The list leaves out further states, from +0.1 up.", "The electrons with a U may settle in several states, and this is the lowest that a search found in this cell."]}}